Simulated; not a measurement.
{"series": "On fluorides and fluorinated surfaces, a metal atom takes 4 tfac in exchange for the surface's halide", "what_changes": "the surface", "about": "These values are gathered from the members' own records, and the series may have further members that aren't given here. A pair of members is compared in the methods that have both. The methods disagree on it if two put it in opposite orders, each by more than any stated margin, and it's otherwise too close to tell if one is within that margin. Signs are counted likewise. A percentage is null where the mean size is within the margin. Agreement between methods doesn't show that they're right.", "quantities": [{"quantity": "the energy to take up the last ligand from its acid, in eV", "methods_and_checks": ["A model of a step in thermal atomic layer etching. Materials and reagents are varied systematically, so this pair needn't be a known or workable etch. Each value is the energy of its equation's right side less the left, so a large positive one is a very unfavourable step. What isn't in square brackets is a gas. Each gas is the one written molecule, though some would condense or form dimers, as those of Al and Ga do strongly. Plane-wave PAW DFT, with no zero-point terms. Learned potentials proposed the structures, r²SCAN+rVV10 converged them, and any other method is a single point on those. RPBE has no dispersion term, so can put a state that dispersion binds, as it does a large adsorbed molecule, far too high. This sort missed our check against the temperatures at which chlorosilanes and TiCl₄ begin to etch fluoride powders, which tests only an order. Over 17 cases, the energy of an atom's whole removal from one flat face in r²SCAN+rVV10 put 28 of 38 like pairs (74%) in the measured order, where the mark was 75% and chance gives 50%. Those cases rest on seven slabs, and no other ligand or sort of surface was tested. With two or more ligands on the atom, one search alone can miss a far lower form. "], "members": [{"member": "HfF₄(100)", "note": "[Hf with 3 tfac] + Htfac → [Hf with 4 tfac] + HF. With 4 tfac, the Hf atom has moved 2.8 Å from its site, and is already partly removed. tfac is trifluoroacetylacetonate. By a learned potential, the surface with 4 tfac on its Hf atom and 4 F fewer is metastable by about 0.9 eV. Its own record lists a doubt.", "r²SCAN+rVV10": 0.79, "HSE06-D3(BJ)": 0.96, "rev-vdW-DF2": 0.72, "RPBE": 1.84, "ωB97M-V": 0.53}, {"member": "SnF₄(001)", "note": "[Sn with 3 tfac] + Htfac → [Sn with 4 tfac] + HF. With 3 tfac, the Sn atom has moved 2.4 Å from its site, and is already partly removed. On the surface SnC₂₀H₁₆O₈F₁₂ is held as a cation, with a Bader charge of +0.4. With 4 tfac, the Sn atom has moved 5.5 Å from its site, and is already partly removed. tfac is trifluoroacetylacetonate. By a learned potential, the surface with 3 tfac on its Sn atom and 3 F fewer is metastable by about 0.8 eV. Its own record lists a doubt.", "r²SCAN+rVV10": 0.15, "HSE06-D3(BJ)": -0.07, "rev-vdW-DF2": 0.11, "RPBE": 0.31, "ωB97M-V": 0.02}, {"member": "fluorinated monoclinic HfO₂(-111), with 18.3 F per nm²", "note": "[Hf with 3 tfac] + Htfac → [Hf with 4 tfac] + HF. It starts from a rebuilt surface, 1.19 eV below the prepared one in r²SCAN+rVV10, in which the Hf atom has already come out onto the surface, 6.3 Å from its site, and has 6 F as neighbours. An O and an F have also traded sites 8 Å from that atom, which gives 0.2 eV of that gain. With 3 tfac, 1 of the surface's own O has changed site. That state's energy includes this, on which the methods can differ much. With 3 tfac, the Hf atom has moved 6.6 Å from its place in the rebuilt surface. With 4 tfac, 1 of the surface's own O has changed site. That state's energy includes this, on which the methods can differ much. With 4 tfac, the Hf atom has moved 6.5 Å from its place in the rebuilt surface. With 4 tfac, a ligand is mainly bonded to a neighbouring Hf atom. tfac is trifluoroacetylacetonate. The whole face can rebuild to a lower form. Its own record lists a doubt.", "r²SCAN+rVV10": 0.42, "rev-vdW-DF2": 0.61, "ωB97M-V": 0.3}, {"member": "fluorinated monoclinic ZrO₂(-111), with 18.0 F per nm²", "note": "[Zr with 3 tfac] + Htfac → [Zr with 4 tfac] + HF. It starts from a rebuilt surface, 0.85 eV below the prepared one in r²SCAN+rVV10, in which the Zr atom has already come out onto the surface, 6.4 Å from its site, and has 6 F as neighbours. An O and an F have also traded sites 8 Å from that atom, which gives 0.2 eV of that gain. With 3 tfac, 1 of the surface's own O has changed site. That state's energy includes this, on which the methods can differ much. With 3 tfac, the Zr atom has moved 6.6 Å from its place in the rebuilt surface. With 4 tfac, 1 of the surface's own O has changed site. That state's energy includes this, on which the methods can differ much. With 4 tfac, the Zr atom has moved 6.6 Å from its place in the rebuilt surface. With 4 tfac, a ligand is mainly bonded to a neighbouring Zr atom. tfac is trifluoroacetylacetonate. By a learned potential, the surface with 4 tfac on its Zr atom and 4 F fewer is metastable by about 0.5 eV. The whole face can rebuild to a lower form. Its own record lists a doubt.", "r²SCAN+rVV10": 0.39, "HSE06-D3(BJ)": 0.64, "rev-vdW-DF2": 0.58, "ωB97M-V": 0.31}, {"member": "fluorinated rutile SnO₂(110), with 9.3 F per nm²", "note": "[Sn with 3 tfac] + Htfac → [Sn with 4 tfac] + HF. With 3 tfac, 2 of the surface's own O have changed site. That state's energy includes this, on which the methods can differ much. With 3 tfac, the Sn atom has moved 6.3 Å from its site, and is already partly removed. With 4 tfac, 2 of the surface's own O have changed site. That state's energy includes this, on which the methods can differ much. With 4 tfac, the Sn atom has moved 5.7 Å from its site, and is already partly removed. tfac is trifluoroacetylacetonate. By a learned potential, the surface with 4 tfac on its Sn atom and 4 F fewer is metastable by about 0.2 eV. Its own record lists a doubt.", "r²SCAN+rVV10": 0.56, "HSE06-D3(BJ)": 0.7, "ωB97M-V": 0.4}, {"member": "β-ZrF₄(100)", "note": "[Zr with 3 tfac] + Htfac → [Zr with 4 tfac] + HF. With 4 tfac, the Zr atom has moved 2.8 Å from its site, and is already partly removed. tfac is trifluoroacetylacetonate. By a learned potential, the surface with 4 tfac on its Zr atom and 4 F fewer is metastable by about 1.1 eV. Its own record lists a doubt.", "r²SCAN+rVV10": 0.69, "HSE06-D3(BJ)": 0.89, "rev-vdW-DF2": 0.6, "RPBE": 1.63, "ωB97M-V": 0.47}, {"member": "β-ZrF₄(100) with one added ZrF₄ unit", "note": "[Zr with 3 tfac] + Htfac → [Zr with 4 tfac] + HF. It starts from a rebuilt surface, 0.06 eV below the prepared one in r²SCAN+rVV10, in which the Zr atom has 6 F as neighbours. HSE06-D3(BJ), rev-vdW-DF2 and above all RPBE put the prepared surface below the rebuilt one, which shifts their values wherever only one side is rebuilt. With 3 tfac, 1 of the surface's own F has gone to a new site, and that state's energy includes this, on which the methods can differ much. With 4 tfac, the Zr atom has moved 2.2 Å from its place in the rebuilt surface, and is already partly removed. tfac is trifluoroacetylacetonate. By a learned potential, the surface with 4 tfac on its Zr atom and 4 F fewer is metastable by about 0.2 eV. Its own record lists a doubt.", "r²SCAN+rVV10": 0.33, "HSE06-D3(BJ)": 0.4, "rev-vdW-DF2": 0.46, "RPBE": 1.62, "ωB97M-V": 0.21}]}, {"quantity": "the energy for the atom to leave with its ligands, in eV", "methods_and_checks": ["A model of a step in thermal atomic layer etching. Materials and reagents are varied systematically, so this pair needn't be a known or workable etch. Each value is the energy of its equation's right side less the left, so a large positive one is a very unfavourable step. What isn't in square brackets is a gas. Each gas is the one written molecule, though some would condense or form dimers, as those of Al and Ga do strongly. Plane-wave PAW DFT, with no zero-point terms. Learned potentials proposed the structures, r²SCAN+rVV10 converged them, and any other method is a single point on those. RPBE has no dispersion term, so can put a state that dispersion binds, as it does a large adsorbed molecule, far too high. This sort missed our check against the temperatures at which chlorosilanes and TiCl₄ begin to etch fluoride powders, which tests only an order. Over 17 cases, the energy of an atom's whole removal from one flat face in r²SCAN+rVV10 put 28 of 38 like pairs (74%) in the measured order, where the mark was 75% and chance gives 50%. Those cases rest on seven slabs, and no other ligand or sort of surface was tested. With two or more ligands on the atom, one search alone can miss a far lower form. "], "members": [{"member": "HfF₄(100)", "note": "[Hf with 4 tfac] → [vacancy] + Hf(tfac)₄. With 4 tfac, the Hf atom has moved 2.8 Å from its site, and is already partly removed. By a learned potential, the surface with 4 tfac on its Hf atom and 4 F fewer is metastable by about 0.9 eV. Its own record lists a doubt.", "r²SCAN+rVV10": 3.68, "HSE06-D3(BJ)": 2.81, "RPBE": -2.99, "ωB97M-V": 3.91}, {"member": "SnF₄(001)", "note": "[Sn with 4 tfac] → [vacancy] + Sn(tfac)₄. On the surface SnC₂₀H₁₆O₈F₁₂ is held as a cation, with a Bader charge of +0.4. With 4 tfac, the Sn atom has moved 5.5 Å from its site, and is already partly removed. By a learned potential, the surface with 4 tfac on its Sn atom and 4 F fewer is metastable by about 0.2 eV. Its own record lists a doubt.", "r²SCAN+rVV10": 3.79, "HSE06-D3(BJ)": 3.54, "rev-vdW-DF2": 2.91, "RPBE": 0.2, "ωB97M-V": 3.78}, {"member": "fluorinated monoclinic HfO₂(-111), with 18.3 F per nm²", "note": "[Hf with 4 tfac] → [vacancy] + Hf(tfac)₄. It starts from a rebuilt surface, 1.19 eV below the prepared one in r²SCAN+rVV10, in which the Hf atom has already come out onto the surface, 6.3 Å from its site, and has 6 F as neighbours. An O and an F have also traded sites 8 Å from that atom, which gives 0.2 eV of that gain. With 4 tfac, 1 of the surface's own O has changed site. That state's energy includes this, on which the methods can differ much. With 4 tfac, the Hf atom has moved 6.5 Å from its place in the rebuilt surface. With 4 tfac, a ligand is mainly bonded to a neighbouring Hf atom. The whole face can rebuild to a lower form. Its own record lists a doubt.", "r²SCAN+rVV10": 3.5, "HSE06-D3(BJ)": 3.2, "rev-vdW-DF2": 2.44, "ωB97M-V": 3.6}, {"member": "fluorinated monoclinic ZrO₂(-111), with 18.0 F per nm²", "note": "[Zr with 4 tfac] → [vacancy] + Zr(tfac)₄. It starts from a rebuilt surface, 0.85 eV below the prepared one in r²SCAN+rVV10, in which the Zr atom has already come out onto the surface, 6.4 Å from its site, and has 6 F as neighbours. An O and an F have also traded sites 8 Å from that atom, which gives 0.2 eV of that gain. With 4 tfac, 1 of the surface's own O has changed site. That state's energy includes this, on which the methods can differ much. With 4 tfac, the Zr atom has moved 6.6 Å from its place in the rebuilt surface. With 4 tfac, a ligand is mainly bonded to a neighbouring Zr atom. By a learned potential, the surface with 4 tfac on its Zr atom and 4 F fewer is metastable by about 0.5 eV. The whole face can rebuild to a lower form. Its own record lists a doubt.", "r²SCAN+rVV10": 3.29, "HSE06-D3(BJ)": 3.16, "rev-vdW-DF2": 2.39, "ωB97M-V": 3.43}, {"member": "fluorinated rutile SnO₂(110), with 9.3 F per nm²", "note": "[Sn with 4 tfac] → [vacancy] + Sn(tfac)₄. With 4 tfac, 2 of the surface's own O have changed site. That state's energy includes this, on which the methods can differ much. With 4 tfac, the Sn atom has moved 5.7 Å from its site, and is already partly removed. By a learned potential, the surface with 4 tfac on its Sn atom and 4 F fewer is metastable by about 0.2 eV. Its own record lists a doubt.", "r²SCAN+rVV10": 4.39, "HSE06-D3(BJ)": 4.3, "rev-vdW-DF2": 3.27, "RPBE": -0.9, "ωB97M-V": 4.77}, {"member": "β-ZrF₄(100)", "note": "[Zr with 4 tfac] → [vacancy] + Zr(tfac)₄. With 4 tfac, the Zr atom has moved 2.8 Å from its site, and is already partly removed. By a learned potential, the surface with 4 tfac on its Zr atom and 4 F fewer is metastable by about 1.1 eV. Its own record lists a doubt.", "r²SCAN+rVV10": 3.42, "HSE06-D3(BJ)": 2.66, "rev-vdW-DF2": 2.16, "RPBE": -3.05, "ωB97M-V": 3.62}, {"member": "β-ZrF₄(100) with one added ZrF₄ unit", "note": "[Zr with 4 tfac] → [vacancy] + Zr(tfac)₄. It starts from a rebuilt surface, 0.06 eV below the prepared one in r²SCAN+rVV10, in which the Zr atom has 6 F as neighbours. HSE06-D3(BJ), rev-vdW-DF2 and above all RPBE put the prepared surface below the rebuilt one, which shifts their values wherever only one side is rebuilt. With 4 tfac, the Zr atom has moved 2.2 Å from its place in the rebuilt surface, and is already partly removed. By a learned potential, the surface with 4 tfac on its Zr atom and 4 F fewer is metastable by about 0.2 eV. Its own record lists a doubt.", "r²SCAN+rVV10": 2.72, "HSE06-D3(BJ)": 2.27, "rev-vdW-DF2": 1.84, "RPBE": -1.81, "ωB97M-V": 2.8}]}, {"quantity": "the energy of the whole removal from this site, in eV", "methods_and_checks": ["A model of a step in thermal atomic layer etching. Materials and reagents are varied systematically, so this pair needn't be a known or workable etch. Each value is the energy of its equation's right side less the left, so a large positive one is a very unfavourable step. What isn't in square brackets is a gas. Each gas is the one written molecule, though some would condense or form dimers, as those of Al and Ga do strongly. Plane-wave PAW DFT, with no zero-point terms. Learned potentials proposed the structures, r²SCAN+rVV10 converged them, and any other method is a single point on those. RPBE has no dispersion term, so can put a state that dispersion binds, as it does a large adsorbed molecule, far too high. This sort missed our check against the temperatures at which chlorosilanes and TiCl₄ begin to etch fluoride powders, which tests only an order. Over 17 cases, the energy of an atom's whole removal from one flat face in r²SCAN+rVV10 put 28 of 38 like pairs (74%) in the measured order, where the mark was 75% and chance gives 50%. Those cases rest on seven slabs, and no other ligand or sort of surface was tested. With two or more ligands on the atom, one search alone can miss a far lower form. "], "members": [{"member": "HfF₄(100)", "note": "[surface] + 4 Htfac → [vacancy] + Hf(tfac)₄ + 4 HF. Its own record lists a doubt.", "r²SCAN+rVV10": 3.3, "HSE06-D3(BJ)": 3.01, "rev-vdW-DF2": 2.77, "RPBE": 2.48, "ωB97M-V": 2.93}, {"member": "SnF₄(001)", "note": "[surface] + 4 Htfac → [vacancy] + Sn(tfac)₄ + 4 HF. Its own record lists a doubt.", "r²SCAN+rVV10": 4.42, "HSE06-D3(BJ)": 4.19, "rev-vdW-DF2": 3.52, "RPBE": 3.27, "ωB97M-V": 4.0}, {"member": "fluorinated monoclinic HfO₂(-111), with 18.3 F per nm²", "note": "[surface] + 4 Htfac → [vacancy] + Hf(tfac)₄ + 4 HF. It starts from a rebuilt surface, 1.19 eV below the prepared one in r²SCAN+rVV10, in which the Hf atom has already come out onto the surface, 6.3 Å from its site, and has 6 F as neighbours. An O and an F have also traded sites 8 Å from that atom, which gives 0.2 eV of that gain. The whole face can rebuild to a lower form. Its own record lists a doubt.", "r²SCAN+rVV10": 2.43, "HSE06-D3(BJ)": 2.37, "rev-vdW-DF2": 2.27, "RPBE": 2.7, "ωB97M-V": 2.11}, {"member": "fluorinated monoclinic ZrO₂(-111), with 18.0 F per nm²", "note": "[surface] + 4 Htfac → [vacancy] + Zr(tfac)₄ + 4 HF. It starts from a rebuilt surface, 0.85 eV below the prepared one in r²SCAN+rVV10, in which the Zr atom has already come out onto the surface, 6.4 Å from its site, and has 6 F as neighbours. An O and an F have also traded sites 8 Å from that atom, which gives 0.2 eV of that gain. The whole face can rebuild to a lower form. Its own record lists a doubt.", "r²SCAN+rVV10": 2.38, "HSE06-D3(BJ)": 2.33, "rev-vdW-DF2": 2.22, "RPBE": 2.63, "ωB97M-V": 2.09}, {"member": "fluorinated rutile SnO₂(110), with 9.3 F per nm²", "note": "[surface] + 4 Htfac → [vacancy] + Sn(tfac)₄ + 4 HF. Its own record lists a doubt.", "r²SCAN+rVV10": 5.81, "HSE06-D3(BJ)": 5.88, "rev-vdW-DF2": 4.93, "RPBE": 4.47, "ωB97M-V": 5.69}, {"member": "β-ZrF₄(100)", "note": "[surface] + 4 Htfac → [vacancy] + Zr(tfac)₄ + 4 HF. Its own record lists a doubt.", "r²SCAN+rVV10": 3.17, "HSE06-D3(BJ)": 2.97, "rev-vdW-DF2": 2.69, "RPBE": 2.39, "ωB97M-V": 2.87}, {"member": "β-ZrF₄(100) with one added ZrF₄ unit", "note": "[surface] + 4 Htfac → [vacancy] + Zr(tfac)₄ + 4 HF. It starts from a rebuilt surface, 0.06 eV below the prepared one in r²SCAN+rVV10, in which the Zr atom has 6 F as neighbours. HSE06-D3(BJ), rev-vdW-DF2 and above all RPBE put the prepared surface below the rebuilt one, which shifts their values wherever only one side is rebuilt. Its own record lists a doubt.", "r²SCAN+rVV10": 1.82, "HSE06-D3(BJ)": 1.41, "rev-vdW-DF2": 1.34, "ωB97M-V": 1.5}]}, {"quantity": "the energy of the whole removal from the bulk crystal, in eV", "methods_and_checks": ["A model of a step in thermal atomic layer etching. Materials and reagents are varied systematically, so this pair needn't be a known or workable etch. Each value is the energy of its equation's right side less the left, so a large positive one is a very unfavourable step. What isn't in square brackets is a gas. Each gas is the one written molecule, though some would condense or form dimers, as those of Al and Ga do strongly. Plane-wave PAW DFT, with no zero-point terms. Learned potentials proposed the structures, r²SCAN+rVV10 converged them, and any other method is a single point on those. RPBE has no dispersion term, so can put a state that dispersion binds, as it does a large adsorbed molecule, far too high. This sort missed our check against the temperatures at which chlorosilanes and TiCl₄ begin to etch fluoride powders, which tests only an order. Over 17 cases, the energy of an atom's whole removal from one flat face in r²SCAN+rVV10 put 28 of 38 like pairs (74%) in the measured order, where the mark was 75% and chance gives 50%. Those cases rest on seven slabs, and no other ligand or sort of surface was tested. With two or more ligands on the atom, one search alone can miss a far lower form. "], "members": [{"member": "HfF₄(100)", "note": "[Hf's share of the crystal] + 4 Htfac → Hf(tfac)₄ + 4 HF. It doesn't depend on the face. Its own record lists a doubt.", "r²SCAN+rVV10": 2.38, "HSE06-D3(BJ)": 2.17, "rev-vdW-DF2": 2.05, "RPBE": 2.16, "ωB97M-V": 2.02}, {"member": "SnF₄(001)", "note": "[Sn's share of the crystal] + 4 Htfac → Sn(tfac)₄ + 4 HF. It doesn't depend on the face. Its own record lists a doubt.", "r²SCAN+rVV10": 1.99, "HSE06-D3(BJ)": 1.89, "rev-vdW-DF2": 1.71, "RPBE": 2.1, "ωB97M-V": 1.67}, {"member": "β-ZrF₄(100)", "note": "[Zr's share of the crystal] + 4 Htfac → Zr(tfac)₄ + 4 HF. It doesn't depend on the face. Its own record lists a doubt.", "HSE06-D3(BJ)": 2.16, "rev-vdW-DF2": 2.02, "RPBE": 2.12, "ωB97M-V": 2.0}, {"member": "β-ZrF₄(100) with one added ZrF₄ unit", "note": "[Zr's share of the crystal] + 4 Htfac → Zr(tfac)₄ + 4 HF. It doesn't depend on the face. Its own record lists a doubt.", "HSE06-D3(BJ)": 2.16, "rev-vdW-DF2": 2.02, "RPBE": 2.12, "ωB97M-V": 2.0}]}]}